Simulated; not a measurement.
{"formula": "Ti3Ir2Pd", "space_group": "P4/mmm", "property": "Mössbauer parameters", "of": {"nucleus": "193Ir"}, "method": {"name": "r²SCAN", "program": "dft", "known_error": "These runs use the DFT code's usual PAW data, as the ground state did."}, "notes": ["The hyperfine field rests on the calculated magnetic order, leaves out its orbital and dipolar parts, which can be as large, and isn't given as a value. It has hardly been tested at this nucleus, and may be several times off.", "Spin–orbit coupling is left out, which can move the gradients at and beside Ir. In our tests it moved some heavy elements' by next to nothing, and Bi's in Bi₂Se₃ by over half.", "The gradients are those of the magnetic state, whose order, uneven filling of the orbitals or slight distortion can give a site a gradient or an asymmetry that the structure's symmetry forbids.", "The remaining notes are on the crystal's structure and ground state.", "r²SCAN can give a metal moments that are too large, or that the real one lacks, and can choose the wrong order."], "values": {"sites": {"Ir": {"isomer_shift_mm_per_s": 1.41, "quadrupole_splitting_mm_per_s": 1.05, "Vzz_1e21_V_per_m2": 6.79, "asymmetry": 0, "Vzz_axis": "along c", "contact_hyperfine_field_T": null}}}, "structure": {"cell": {"a": 2.912, "c": 10.711}, "sites": [["Ti", "1a", 0, 0, 0], ["Ti", "2g", 0, 0, 0.323], ["Ir", "2h", 0.5, 0.5, 0.1575], ["Pd", "1d", 0.5, 0.5, 0.5]], "relaxed_in": "r²SCAN", "starting_structure": "a calculated one from the Alexandria database"}, "ground_state": {"method": "r²SCAN", "program": "dft", "energy_above_hull_meV_per_atom": 19, "magnetic_order": "ferromagnetic"}, "notes_on_the_results": {"notes": ["The parameters are for atoms at rest. Velocities are for the γ ray of 73 keV. The splitting has the sign of eQVzz, for the ground level's tabulated quadrupole moment Q of +751 mb (Stone, IAEA, INDC(NDS)-0833, 2021).", "At Ir the calculation gives a contact hyperfine field of −7.9 T, counted as positive along the crystal's net spin moment.", "By Löwdin's projections in the DFT code, Ir's d orbitals hold 7.98 electrons, and dxy + dx²−y² − (dxz + dyz)/2 − dz² is −0.04, with z along the axis of Vzz. These counts move charge from anions to cations, so they compare only between sites with like neighbours, and to about 0.03 electron. A positive imbalance makes Vzz more positive, but uneven p orbitals, which aren't counted, often outweigh it.", "The isomer shift is against Ir metal, from the density at the nucleus by a straight line that is fitted to the measured shifts of 7 sites. So few sites make the known error itself unsure, and five of them are complex ions, which we calculated in salts of our own choice."]}, "run_times": {"this_property": ["r²SCAN single point with electric field gradients (6 atoms, 4,410 k-points, spin-polarised): 1.8 min on 4 vCPUs (Intel Xeon).", "r²SCAN single point with electric field gradients on a coarser k-mesh as a check (6 atoms, 1,936 k-points, spin-polarised): 89 s on 4 vCPUs (Intel Xeon).", "r²SCAN single point (6 atoms, 1,152 k-points, spin-polarised): 59 s on 4 vCPUs (AMD EPYC).", "Together these used 17 vCPU-minutes."]}}